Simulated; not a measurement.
{"formula": "LiSrMoF6", "space_group": "P312", "property": "band gap and magnetic moments under pressure", "method": {"name": "r²SCAN+U (U = 2.7 eV on Mo), from cells of slightly less and more volume with the shape and atoms relaxed, at 0 K", "program": "dft", "known_error": "In our tests of r²SCAN on nine mostly stiff crystals without moments, the gap's dE/d ln V was on average 1.0 eV from the measured one and its dE/dP 7 meV per GPa, though a soft crystal's error per GPa can be many times that, and those tests say nothing of a magnet's slopes."}, "notes": ["The remaining notes are on the crystal's structure and ground state.", "The gap in r²SCAN+U may be too narrow, but a U on Mo or W can also open a gap in a crystal that is really a metal.", "r²SCAN+U can choose the wrong magnetic order, or give one to a crystal that really has none."], "caution": "The crystal's structure or ground state is in some doubt; see the notes after the results.", "structure": {"cell": {"a": 5.34, "c": 5.265}, "sites": [["Li", "1a", 0, 0, 0], ["Sr", "1d", "1/3", "2/3", 0.5], ["Mo", "1e", "2/3", "1/3", 0], ["F", "6l", 0.3308, 0.0222, 0.7865]], "relaxed_in": "r²SCAN+U (U = 2.7 eV on Mo)", "starting_structure": "a calculated one from the Alexandria database"}, "values": {"gap_slope_with_pressure_meV_per_GPa": 37.0, "gap_slope_with_log_volume_eV": -2.14, "least_direct_gap_slope_with_log_volume_eV": -2.33, "log_moment_slope_with_log_volume": 0.02, "hydrostatic_bulk_modulus_GPa": 57.7}, "ground_state": {"method": "r²SCAN+U", "program": "dft", "energy_above_hull_meV_per_atom": 4, "band_gap_eV": 4.72, "magnetic_order": "ferromagnetic", "kind_of_order_is_decided_in_this_method": false}, "notes_on_the_results": {"notes": ["With 2% less and more volume (steps of 0.02 in ln V), and the shape and atoms relaxed, in the same magnetic order, the pressure changes by +1.21 and −1.10 GPa, which is a bulk modulus of 57.7 GPa. Each 1% of volume changes a by 0.33% and c by 0.34%.", "The r²SCAN+U gap changes by +43 meV when squeezed and by −43 meV when stretched, so dE/d ln V is −2.14 eV and dE/dP is 37.0 meV per GPa.", "The least direct gap changes by +46 meV when squeezed and by −47 meV when stretched, so its dE/d ln V is −2.33 eV and its dE/dP is 40.3 meV per GPa.", "The integral of the spin density's size, which is 0.34 μB per atom, changes by −0.03% when squeezed and by +0.03% when stretched, so d ln m/d ln V is 0.02. The net moment doesn't change.", "The remaining notes are on the crystal's structure and ground state.", "The magnetic order is undecided, since the lowest states are too close to rank with confidence.", "The gap depends on the order: in r²SCAN+U and on the same k-points, another state, with opposed spins and no net moment, has a gap that is 0.14 eV wider."]}, "run_times": {"this_property": ["r²SCAN+U relaxation in a fixed cell, 5 runs (9 atoms, 7×7×7 k-mesh, spin-polarised): from 7 s (1 step) to 20 s (4 steps) on 16 vCPUs (Intel Xeon), summing to 64 s.", "r²SCAN+U single point with band energies, 3 runs (9 atoms, 7×7×7 k-mesh, bands at 41 k-points, spin-polarised): 28 to 29 s each on 4 vCPUs (Intel Xeon), summing to 86 s.", "Together these used 23 vCPU-minutes."]}}